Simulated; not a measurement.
{"formula": "TmCo4B4", "space_group": "P4_2/nmc", "property": "electric field gradients and quadrupole couplings", "method": {"name": "r²SCAN", "program": "our DFT code", "known_error": "In our tests on 74 crystals, none a known magnet or with a U, 83 quadrupole couplings lay typically 10% from the measured ones, but small ones can be far off, and in four salts with nearly degenerate d orbitals Fe's Mössbauer splittings were mostly 1.6 to 3 times too large."}, "notes": ["The gradients are for atoms at rest. Vzz is the tensor's principal value of largest size. A coupling is the size of eQVzz/h, for the isotope's tabulated quadrupole moment Q (Stone, IAEA, INDC(NDS)-0833, 2021).", "The gradients are those of the magnetic state, whose order, uneven filling of the orbitals or slight distortion can give a site a gradient or an asymmetry that the structure's symmetry forbids. Where it makes a site's atoms differ, the largest is given. An NQR line leaves out the hyperfine field of that order, which would split it.", "In our tests on five metals of lanthanides with 4f in the core, each relaxed in both codes, our DFT code's and VASP's gradients at atoms other than the lanthanide and Pt differed by up to a quarter, and small ones and their asymmetries by more.", "Any hyperfine field from the 4f moments of Tm is left out.", "The remaining notes are on the crystal's structure and ground state.", "Tm is calculated as trivalent, with its 4f electrons held in the core, so their moment and levels are left out. Its PAW file is pslibrary's, regenerated with an added f projector that was set by agreement with VASP.", "r²SCAN can give a metal moments that are too large, or that the real one lacks, and can choose the wrong order."], "caution": "Some of these results are doubtful; see the notes after them.", "structure": {"origin_choice": 2, "cell": {"a": 4.969, "c": 6.879}, "sites": [["Tm", "2a", 0.75, 0.25, 0.75], ["Co", "8g", 0.25, 0.5042, 0.6148], ["B", "8g", 0.25, 0.0741, 0.9097]], "relaxed_in": "r²SCAN", "starting_structure": "a calculated one from the Materials Project"}, "values": {"sites": {"Tm": {"Vzz_1e21_V_per_m2": null}, "Co": {"Vzz_1e21_V_per_m2": -1.89, "asymmetry": 0.33, "isotope": "59Co", "quadrupole_coupling_size_MHz": 19.2, "highest_NQR_line_MHz": 4.07}, "B": {"Vzz_1e21_V_per_m2": -0.56, "asymmetry": 0.46, "Vzz_axis": "at 30° to its shortest bond (to B)", "isotope": "11B", "quadrupole_coupling_size_MHz": 0.545, "highest_NQR_line_MHz": 0.282}}}, "ground_state": {"method": "r²SCAN", "program": "our DFT code", "energy_above_hull_meV_per_atom": 0, "magnetic_order_without_4f_moments": "antiferromagnetic", "kind_of_order_is_decided_in_this_method": false}, "notes_on_the_results": {"notes": ["In 10²¹ V/m², Vzz comes out as −9.75 (asymmetry 0.00) at Tm. That isn't given as a value, since the 4f electrons are frozen as a round shell, which leaves out their own gradient.", "By Löwdin's projections, B's p orbital along the axis of Vzz holds 0.94 electrons, and the two across it 0.90 each on average. These counts move charge from anions to cations, so they compare only between sites with like neighbours, and to about 0.03 electron. In our tests an imbalance of under 0.2 electron followed the gradient poorly.", "At Co, a coarser mesh of k-points may change the gradient by up to a quarter, or by 0.04 × 10²¹ V/m² where it is small.", "The remaining notes are on the crystal's structure and ground state.", "The magnetic order is undecided, since the lowest states are too close to rank with confidence.", "In its magnetic order, a distortion shifts atoms by up to 0.01 Å, which is averaged out in the structure that is given."]}, "run_times": {"this_property": ["Our DFT code, r²SCAN single point with electric field gradients, 2 runs (36 atoms, spin-polarised): 26 s (144 k-points) and 45 s (288 k-points) on 16 vCPUs (AMD EPYC).", "Our DFT code, r²SCAN single point (36 atoms, 256 k-points, spin-polarised): 76 s on 16 vCPUs (AMD EPYC).", "Together these used 39 vCPU-minutes."]}}